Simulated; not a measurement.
{"formula": "BiAuS2", "space_group": "P1", "property": "refractive index and optical absorption", "method": {"name": "r²SCAN+rVV10 by independent particles, moved to HSE06's gap, without excitons, local fields, phonons or spin–orbit coupling", "program": "dft", "known_error": "In our tests on 54 crystals with direct gaps over 1.2 eV, it missed the refractive index measured below the gap by 3% on average, while Abbe numbers were about a quarter too high, and absorption near the edge was often only half the measured."}, "notes": ["If p, d or f levels of Bi and Au form a band edge, spin–orbit coupling mixes them, which can brighten a weak or forbidden transition, though not one that parity forbids, and can shrink the spread between polarisations.", "The onsets share the error of HSE06's gap. In our tests on 56 compounds of Tl, Pb or Bi, HSE06 without spin–orbit coupling missed the measured gap by 0.5 eV on average, and was usually too wide.", "Coordinates of k are in the reciprocal axes of the conventional cell.", "The remaining notes are on the crystal's structure and ground state.", "The ground state's two gaps alone don't show whether spin–orbit coupling has inverted the bands.", "Without spin–orbit coupling, the gap in r²SCAN+rVV10 of a compound of Pb, Bi or Po can be far wider than the real one, as it is in PbTe and Bi₂Te₃.", "With spin–orbit coupling a gap in r²SCAN+rVV10 is usually too narrow, unless the bands are inverted, so it needn't be nearer the real one than the gap without."], "caution": "Some of these results are doubtful; see the notes after them.", "values": {"refractive_index_at_long_wavelengths": 3.28, "electronic_permittivity": 10.8, "refractive_index_at_589_nm": 4.06, "refractive_index_at_589_nm_by_polarisation": {"at 38° from a": 3.97, "at 49° from b": 4.03, "at 50° from c": 4.17}, "birefringence_at_long_wavelengths": 0.102, "birefringence_at_589_nm": 0.2, "abbe_number": null, "onset_of_direct_absorption_at_1_per_μm_eV": 1.48, "onset_above_band_gap_eV": 0.13, "onset_of_direct_absorption_at_10_per_μm_eV": 2.23, "direct_absorption_at_589_nm_per_μm": 7.6, "efficiency_of_an_ideal_solar_cell_0.5_μm_thick_by_direct_absorption_percent": 27.9}, "structure": {"cell": {"a": 4.075, "b": 6.488, "c": 8.155, "alpha": 81.27, "beta": 76.55, "gamma": 88.7}, "sites": [["Bi", "1a", 0, 0, 0], ["Bi", "1a", 0.2358, 0.8245, 0.4938], ["Au", "1a", 0.4454, 0.6381, 0.832], ["Au", "1a", 0.8789, 0.5238, 0.1476], ["S", "1a", 0.399, 0.0976, 0.2182], ["S", "1a", 0.6474, 0.9846, 0.7462], ["S", "1a", 0.7786, 0.5762, 0.4246], ["S", "1a", 0.9816, 0.4106, 0.8818]], "relaxed_in": "r²SCAN+rVV10", "starting_structure": "a calculated one from the Alexandria database"}, "ground_state": {"method": "r²SCAN+rVV10", "program": "dft", "energy_above_hull_meV_per_atom": 99, "magnetic_order": "none"}, "notes_on_the_results": {"notes": ["Every transition is moved up by 0.34 eV, which makes the least direct gap 1.43 eV, as in HSE06. The band gap in HSE06 is 1.35 eV, and without phonons nothing is absorbed between the two.", "The transition across r²SCAN+rVV10's least direct gap, at the zone-boundary point k = (0, 0, 0.5), is weak: its Kane energy 2|p|²/m is 0.52 eV, as a mean over polarisations. The first transition at that point whose mean Kane energy is 1 eV or more lies 1.13 eV higher.", "Some polarisation reaches 1 per μm at 1.43 eV, and at 1.77 eV all of them do, a spread of 0.34 eV. The first polarisation lies at 47° from b and the last at 35° from a, 87° apart.", "Up to 8 eV, the mean ε₂, smoothed by 0.1 eV, has a peak of 18 at 3.5 eV.", "Light of 589 nm lies above the direct gap, so the index there is the real part of a complex one, which we haven't tested and which can change fast with the wavelength. The mean index rises by 0.3988 from 656 to 486 nm, for an Abbe number of 7.7, which doesn't count, since the crystal absorbs at or near those wavelengths.", "Sunlight (AM1.5G) offers 34.6 mA/cm² above the band gap of 1.35 eV, of which a film 500 nm thick on a mirror, with no reflection at its front, absorbs 28.8 by direct transitions. With only the radiative loss of a perfect absorber with that gap, a film's efficiency would be 27.9%.", "Spin–orbit coupling, which is left out, narrows the least direct gap by 0.38 eV, and may move the onsets by as much. The absorption at 589 nm could then be much stronger. A solar cell's efficiency could be far from this one.", "The remaining notes are on the crystal's structure and ground state.", "Another structure of this formula, one built by analogy with a form of AgBiS₂, in space group P3_221, lies 43 meV per atom below the crystal."]}, "run_times": {"this_property": ["HSE06 single point with band energies (8 atoms, 84 k-points, bands at 7 k-points): 45 s on 16 vCPUs (Intel Xeon).", "r²SCAN+rVV10 single point with independent-particle optics (8 atoms, 84 k-points, 84 bands, k·p interpolation between the k-points): 74 s on 4 vCPUs (Intel Xeon).", "r²SCAN+rVV10 single point with independent-particle optics (8 atoms, 84 k-points, 1 k-point for the optics, 13 empty bands): 32 s on 4 vCPUs (AMD EPYC).", "Together these used 19 vCPU-minutes."]}}